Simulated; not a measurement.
{"property": "core-level binding energies and their shifts (XPS)", "surface": "amorphous SiO₂ with 4.1 OH per nm²", "species": "H2O2 (hydrogen peroxide), adsorbed whole. No atom of it is within bonding distance of the surface. It donates 2 hydrogen bonds and accepts 1 hydrogen bond.", "structure_from": "r²SCAN+rVV10 in our DFT code relaxed it, after a search with a learned potential. It's the lowest structure found in which the adsorbate stays whole, and its reactions, which may lead lower, weren't searched for. In that functional it lies at -0.81 eV from the clean slab and the free adsorbate.", "series": ["Core levels after adsorption of oxidants on amorphous SiO₂ with 4.1 OH per nm², changing the oxidant", "Core levels after adsorption of H2O2 on hydroxylated amorphous oxides, changing the oxide", "Core levels after adsorption of H2O2 on hydroxylated SiO₂, changing its form and face", "Core levels after adsorption of H2O2 on the metals, nitrides and oxides that meet in selective deposition, changing the surface", "Core levels after adsorption of H2O2 on amorphous SiO₂, changing how the surface is ended"], "slab": "The slab was cut from a glass that the learned potential PET-MAD-S 1.6 quenched from the melt, and that r²SCAN+rVV10 relaxed to zero stress. Its lower part is held, and the cut bonds there are capped with H or OH. That potential chose which silanols to condense, and annealed the top, and r²SCAN+rVV10 then chose among several forms. Here its cell has 62 O, 29 Si and 14 H in all, on 1.45 nm², which makes 0.69 of the added species per nm². This is one patch of 1.5 nm² of one glass, whose sites differ from each other and from other patches'. It has strained small rings, and hollows about 5 Å deep. The clean face is metastable, as a rearranged form of a slab of 101 atoms lies about 1.6 eV lower in r²SCAN+rVV10.", "definition": "A binding energy is the energy that takes one electron out of that atom's core shell, with the other electrons relaxed and the nuclei held, as in the main line of an X-ray photoelectron spectrum (XPS). It counts from the clean face's vacuum level, with the substrate's own lines held where they are on the clean face, as spectra are aligned in practice. A measured spectrum counts from the sample's Fermi level, and so lies several eV lower, so it's the distances between the lines here, the substrate's included, that compare with one. A shift is this line less the other, so that a positive one is a higher binding energy. Its initial-state part is the change in the depth of the shell's Kohn–Sham level without a hole, and its final-state part is the rest, which is negative where the hole is better screened. Satellites, multiplets and vibrations are left out.", "method": "Plane-wave PAW DFT in VASP 6.6.1, in r²SCAN, HSE06 and PBEsol, all on that one structure, with a cutoff of 450 eV, real-space projectors, Gaussian smearing of 0.05 eV, the Γ point, and the Coulomb kernel cut off across the vacuum. The PAW files are O, Si_GW and H. Each energy is the difference of two self-consistent total energies, with and without the hole (ΔSCF). The hole is spherical and has no spin, and the rest of the core is frozen. The runs have no spin. The electron leaves the slab. Our own classical correction turns the thin slab, with a hole in every cell, into a thick solid with one hole. It treats the hole as a charge in a layered dielectric (after Komsa and Pasquarello, Phys. Rev. Lett. 110, 095505, 2013), whose permittivity is the slab's own answer to a field in r²SCAN. With a hole the bands' fillings are held, with few or no empty bands, so VASP's warnings of too few bands and of their order are expected. The energy is minimised until a step gains under 3 meV, or for at most 16 steps (twice, if those still gain over 30), in PBEsol from the ground state's orbitals, and then in each other functional from the last one's. That aims at the state which grows out of the ground state, though where the hole pulls an empty level down, electrons can drift into it. Charges are Bader's, from critic2, and count the hole's own. They're only a rough guide to a shift, since a hole makes its atom's basin swell, and the border between two atoms of one element moves easily. So a species' gain of Bader electrons overstates what the hole draws from the slab, most of all where its atom is bonded to the surface. A bond here is a distance within about 0.4 Å of the sum of two covalent radii.", "scale": "The calculation gives only differences, so each functional is made to match one measured line of each element, which no shift depends on: O 1s at 539.9 eV in H2O gas (as given by Ozaki et al., 2016); Si 2p3/2 at 107.1 eV in SiH4 gas (our estimate from the 107.3 eV that Ozaki et al., 2016 give for Si 2p, which we take for the doublet's centre).", "known_errors": "Our lab check was on OH, water and small molecules on oxides, half of them on TiO₂. r²SCAN missed 14 measured shifts between two lines of one element in one sample by 0.30 eV on average, or 11% of their mean size (HSE06 by 0.31 eV and PBEsol by 0.29 eV), and by 1.1 at most, and had the right sign in 14 of the 14 of 0.2 eV or more. It missed 4 distances between lines of unlike elements by 0.34 eV on average, or 0.16% (HSE06 by 0.26 eV and PBEsol by 0.53 eV), and by 0.5 at most. That met our own marks. It had no case like this one, with such a species on this sort of substrate, so these values' errors may be larger. On the molecules by which we chose the PAW files, r²SCAN's shifts differed on average from those of all-electron PySCF, whose whole core relaxes, by 0.03 eV for O (2%; 8 molecules; 0.05 eV in the final-state part alone) and 0.18 eV for Si (7%; 6 molecules; 0.11 eV in the final-state part alone). In tests on a few insulators and semiconductors, a line moved by 0.03 eV on average and 0.16 at most with the holes twice as far apart, at the same coverage (21 holes, in PBEsol); by 0.03 eV on average and 0.10 at most with a thicker slab (9 holes, in PBEsol); by 0.01 eV on average and 0.08 at most with a finer k-mesh (15 holes, in PBEsol); by 0.03 eV on average and 0.13 at most with a cutoff of 600 eV and exact projectors (9 holes, in r²SCAN). Between our thin slabs of one compound, the distance of the substrate's own lines from each other varies by up to about 0.4 eV (0.7 in SrTiO₃). No shift of a surface species from a free molecule was checked against measurements, and such a one also has the error of the face's vacuum level. The lines are for this coverage, and include the field of the species in the other cells. In three PBEsol tests outside metals, a quarter of the coverage moved a line by 0.14 to 0.37 eV, or 14 to 27% of the species' change to the vacuum level. A line also depends on its structure: bonds 0.02 Å shorter moved one molecule's Hf 4f by 0.22 eV.", "substrate": {"about": "Its own lines are of a hole on one atom near the clean slab's middle, which is only 5 Å under its outermost atoms, moved by their initial-state shifts to the mean of that element's atoms there.", "binding_energy_eV": {"Si 2p3/2": {"r²SCAN": 108.86, "HSE06": 108.91, "PBEsol": 108.59}, "O 1s": {"r²SCAN": 538.2, "HSE06": 538.17, "PBEsol": 538.16}}, "standard_deviation_of_those_atoms'_levels_in_r²SCAN_eV": {"Si": 0.18, "O": 0.16}, "electronic_permittivity_in_the_slab's_middle_in_r²SCAN": 2.3, "change_of_the_vacuum_level_from_the_clean_face's_in_r²SCAN_eV": 0.23}, "lines": [{"line": "O 1s", "atom": "O1", "which_is": "O in H2O2 (which has no bond to the surface), bonded to H and O", "atoms_like_it_with_itself": 2, "bond_lengths_ang": {"H": [0.97], "O": [1.45]}, "hydrogen_bonds": ["donated to O, 2.28 Å from the H"], "height_over_the_clean_face's_outermost_heavy_atom_ang": -0.7, "doubt": "Its energy was slow to settle, probably as electrons drifted into a level that the hole pulls down. So every functional's value may include some or all of that transfer, and a measured line may be split, or lie higher. ", "binding_energy_eV": {"r²SCAN": 540.03, "HSE06": 540.11, "PBEsol": 539.99}, "shifts": [{"from": "the substrate's own line", "eV": {"r²SCAN": 1.83, "HSE06": 1.94, "PBEsol": 1.83}, "initial-state_part_in_r²SCAN_eV": 1.23, "final-state_part_in_r²SCAN_eV": 0.6}, {"from": "free H2O2's O bonded to H and O", "eV": {"r²SCAN": -0.85, "HSE06": -0.78, "PBEsol": -0.98}, "initial-state_part_in_r²SCAN_eV": 0.45, "final-state_part_in_r²SCAN_eV": -1.3}], "in_r²SCAN": {"bader_charge_without_and_with_the_hole_e": [-0.6, -0.4], "species'_gain_of_bader_electrons_with_the_hole": 0.18, "range_of_the_like_atoms'_initial-state_shifts_from_this_one_eV": [0.0, 0.22], "correction_for_the_hole's_images_already_included_eV": 2.22}}], "agreement_of_the_functionals": {"shifts_whose_sign_they_agree_on": 2, "shifts_whose_sign_they_disagree_on": 0, "their_mean_span": "0.16 eV, or 12% of the shifts' mean size"}, "clean_face's_top_atoms'_binding_energies_in_r²SCAN_eV": ["O bonded to H and Si, 0.0 Å deep: 537.80", "O bonded to H and Si, 0.4 Å deep: 538.92", "O bonded to 2 Si, 2.8 Å deep: 538.15"], "structure": {"about": "In Å, with z along the outward normal. The atoms with lines are numbered, and the rest of the species and the slab's nearest atoms follow.", "cell_ang": [[12.048, 0.0, 0.0], [-0.184, 12.041, 0.0], [0.0, 0.0, 21.0]], "atoms": ["O1 0.00 0.00 0.00", "O -1.34 -0.28 -0.47", "H 0.45 0.10 -0.85", "H -1.53 -1.15 -0.08", "H -2.27 0.98 0.13", "O -2.67 -2.61 0.22", "O -0.19 1.02 -2.84", "H -2.77 -3.11 1.04", "O -2.86 1.74 0.33", "O -3.27 -1.74 -2.09", "Si -3.68 -2.89 -1.03", "O 0.03 -1.64 -3.25", "Si -0.62 -0.25 -3.81", "Si -0.74 2.56 -2.73", "O -2.25 2.58 -2.14", "O -2.24 -0.27 -3.91"]}, "run_times": ["the ground state of a slab in VASP, in PBEsol and then r²SCAN and then HSE06, with its answer to a field (105 atoms): 963 s on 16 vCPUs (AMD EPYC).", "a core hole of a slab in VASP, in PBEsol and then r²SCAN and then HSE06 (105 atoms): 659 s on 16 vCPUs (AMD EPYC)."]}